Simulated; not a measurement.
{"formula": "K2AcNpS4", "space_group": "P2/m", "property": "effective masses", "method": {"name": "r²SCAN+rVV10 without spin–orbit coupling or phonons, as the bare bands' conductivity masses, averaged over each edge's carriers at 300 K", "program": "The DFT code and BoltzTraP2 26.3.1"}, "notes": ["A carrier's mass is the harmonic mean over directions.", "The distance to the next band is the least at one k-point, among the states within 0.1 eV of the edge.", "The moments are held in their order, which a real crystal may have lost at 300 K. Another order, even of nearly the same energy, can halve or double a heavy mass.", "Values are capped at 50 mₑ. A heavier mass is only rough, and the interpolation's noise can make it far too light.", "In reality an actinide's 5f bands are much changed by spin–orbit coupling and by correlation, which are left out, so the figures for any edge that is made of them are only a rough guide.", "The remaining notes are on the crystal's structure and ground state.", "A partly filled 5f shell has several states in r²SCAN, and a calculation can end in one that is up to 0.1 eV per atom above the lowest, with another gap and another ranking of the magnetic orders.", "The ground state's moments on neptunium are the spins alone, without the orbital moments that spin–orbit coupling brings. The real moments on neptunium, and their order, may be quite different, or they may vanish.", "r²SCAN puts the filled 5f levels of neptunium too high and the empty ones too low, so the real gap may be much wider than r²SCAN's.", "With spin–orbit coupling a gap in r²SCAN+rVV10 is usually too narrow, so it needn't be nearer the real one than the gap without.", "r²SCAN+rVV10 can choose the wrong magnetic order, or give one to a crystal that really has none."], "caution": "Some of these results are doubtful; see the notes after them.", "structure": {"cell": {"a": 7.426, "b": 4.277, "c": 7.694, "beta": 108.7}, "sites": [["K", "1a", 0, 0, 0], ["K", "1e", 0.5, 0.5, 0], ["Ac", "1f", 0, 0.5, 0.5], ["Np", "1g", 0.5, 0, 0.5], ["S", "2m", 0.2515, 0, 0.7164], ["S", "2n", 0.2743, 0.5, 0.2896]], "relaxed_in": "r²SCAN+rVV10", "starting_structure": "a calculated one from the Alexandria database"}, "values": {"electron_mass_mₑ": 0.75, "electron_masses_by_direction_mₑ": {"at 8° from [101]": 0.62, "along b": 0.63, "at 6° from [10−1]": 1.2}, "electron_density_of_states_mass_mₑ": 1.3, "effective_density_of_conduction_states_at_300_K_per_cm3": 3.6e+19, "distance_to_the_next_conduction_band_of_its_spin_eV": 0.06, "hole_mass_mₑ": 3.3, "hole_masses_by_direction_mₑ": {"along b": 1.9, "along [101]": 2.8, "at 2° from [10−1]": "over 50"}, "hole_density_of_states_mass_mₑ": 3.4, "effective_density_of_valence_states_at_300_K_per_cm3": 1.6e+20, "distance_to_the_next_valence_band_of_its_spin_eV": 0.24}, "ground_state": {"method": "r²SCAN+rVV10", "program": "dft", "energy_above_hull_meV_per_atom": 11, "magnetic_order": "antiferromagnetic", "kind_of_order_is_decided_in_this_method": false}, "notes_on_the_results": {"notes": ["Holes: 1.87 mₑ along b, 2.75 along [101] and 1100 at 2° from [10−1], with a harmonic mean of 3.34. Their density-of-states mass, with all bands and valleys, is 3.39 mₑ. At the edge's own wavevector, the next band of its spin lies 0.33 eV lower. Among the states within 0.1 eV of the edge, that vertical distance falls to about 0.24 eV.", "The gap of these bands, 1.08 eV, is well under HSE06's, 1.89, so their edges may be other states than the real ones, or have other shapes.", "The magnetic cell is twice as large as the crystal's primitive cell. That folds the bands, so the next band can be the same one, brought from another wavevector.", "The remaining notes are on the crystal's structure and ground state.", "The magnetic order is undecided, since the lowest states are too close to rank with confidence.", "The gap depends on the order: in r²SCAN+rVV10 and on the same k-points, another state, with a net moment of 4.0 μB per formula unit, has a gap that is 0.11 eV narrower."], "on_the_method": {"known_error": "We have no test on magnets or on bands as narrow as its holes', whose masses depend strongly on the functional, and whose real carriers often hop as small polarons."}}, "run_times": {"this_property": ["r²SCAN+rVV10 single point with band energies, 5 runs (16 atoms, 84 k-points, spin-polarised): from 75 s (bands at 39 k-points) to 6.1 min (bands at 320 k-points) on 16 vCPUs (Intel Xeon), summing to 17 min.", "BoltzTraP2, band interpolation and Boltzmann transport (16 atoms, 14 bands, 456 irreducible k-points): 5 s on 4 vCPUs (AMD EPYC).", "Together these used 4.5 vCPU-hours."]}}